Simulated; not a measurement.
{"formula": "C2H3N", "space_group": "Cmc2_1", "property": "electric field gradients and quadrupole couplings", "method": {"name": "r²SCAN+rVV10", "program": "dft", "known_error": "In our tests on 74 crystals, 83 quadrupole couplings of various elements lay typically 10% from the measured ones, and within 25% four times in five, though small ones can be far off."}, "notes": ["The gradients are for atoms at rest. Vzz is the tensor's principal value of largest size. A coupling is the size of eQVzz/h, for the isotope's tabulated quadrupole moment Q (Stone, IAEA, INDC(NDS)-0833, 2021). A site's number counts its element's sites in the structure's order.", "Our tests had no ²H, and no ¹⁴N in a molecule. Where water or a CH₃, NH₃ or NH₄ group turns, a measured coupling is an average, and can be far smaller.", "The remaining notes are on the crystal's structure and ground state.", "In a crystal of molecules, the gap in r²SCAN+rVV10 was typically 35 to 45% narrower than by G₀W₀ in our tests."], "caution": "The crystal's structure or ground state is in some doubt; see the notes after the results.", "values": {"sites": {"C1": {"Vzz_1e21_V_per_m2": 2.15, "asymmetry": 0.0}, "C2": {"Vzz_1e21_V_per_m2": -4.18, "asymmetry": 0.0}, "H1": {"Vzz_1e21_V_per_m2": 2.68, "asymmetry": 0.03, "isotope": "2H", "quadrupole_coupling_size_MHz": 0.185, "highest_NQR_line_MHz": 0.14}, "H2": {"Vzz_1e21_V_per_m2": 2.69, "asymmetry": 0.05, "isotope": "2H", "quadrupole_coupling_size_MHz": 0.186, "highest_NQR_line_MHz": 0.142}, "N": {"Vzz_1e21_V_per_m2": -7.52, "asymmetry": 0.0, "Vzz_axis": "towards a neighbouring C", "isotope": "14N", "quadrupole_coupling_size_MHz": 3.72, "highest_NQR_line_MHz": 2.79}}}, "structure": {"cell": {"a": 5.805, "b": 5.113, "c": 7.587}, "sites": [["C", "4a", 0, 0.0627, 0], ["C", "4a", 0, 0.2761, 0.1241], ["H", "4a", 0, 0.1232, 0.5709], ["H", "8b", 0.1531, 0.0746, 0.9168], ["N", "4a", 0, 0.4468, 0.2239]], "relaxed_in": "r²SCAN+rVV10", "starting_structure": "a measured one from the Crystallography Open Database"}, "ground_state": {"method": "r²SCAN+rVV10", "program": "dft", "energy_above_hull_meV_per_atom": 229, "magnetic_order": "none"}, "notes_on_the_results": {"notes": ["Among the atoms of N, Vzz lies along 2 different directions.", "By Löwdin's projections, N's p orbital along the axis of Vzz holds 1.49 electrons, and the two across it 1.14 each on average. These counts move charge from anions to cations, so they compare only between sites with like neighbours, and to about 0.03 electron. In our tests such counts followed large changes of a gradient, but not always those of about 10%.", "The remaining notes are on the crystal's structure and ground state.", "Its volume ends 13% smaller and its cell's a ends 6% shorter than in the measured structure from which it began. The calculation leaves out thermal and zero-point expansion.", "Another structure of this formula, in space group P2_12_12_1, made of separate C₄H₆N₂ molecules, lies 87 meV per atom below the crystal."]}, "run_times": {"this_property": ["r²SCAN+rVV10 single point with electric field gradients (12 atoms, 400 k-points): 12 s on 4 vCPUs (Intel Xeon).", "r²SCAN+rVV10 single point (12 atoms, 400 k-points): 18 s on 4 vCPUs (Intel Xeon).", "Together these used 2.0 vCPU-minutes."]}}